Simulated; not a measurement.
{"formula": "RbK3Au2As2", "space_group": "Pm", "property": "relaxed structure and formation energy", "method": {"name": "r²SCAN+rVV10", "program": "dft"}, "notes": ["A learned potential took the relaxation's first steps, and DFT finished it. No distortion of lower symmetry was looked for, except any that an order of spins or orbitals brings, so the crystal may be unstable against one.", "The values with spin–orbit coupling rest on a further run, with no atom moved. All the others leave it out.", "The hull is built from a list of measured and predicted phases of these elements, in the same method. Most of those were relaxed by a learned potential and then loosely by DFT, which in a few left the potential's cell as it was.", "In our tests the cohesive energies of 22 transition metals missed by 0.4 eV per atom on average, and a compound carries its elements' errors in proportion.", "A label such as K1 counts that element's sites, in the structure's order.", "The formation energy is relative to bcc Rb, bcc K, fcc Au and grey As.", "Our list of phases has no other structure of this formula, so none was compared.", "The gap in r²SCAN+rVV10 is typically 20 to 30% too narrow, by our tests."], "structure": {"cell": {"a": 6.196, "b": 6.202, "c": 6.364, "beta": 105.41}, "sites": [["Rb", "1a", 0, 0, 0], ["K", "1a", 0.347, 0, 0.662], ["K", "1b", 0.0559, 0.5, 0.3457], ["K", "1b", 0.7079, 0.5, 0.6842], ["Au", "2c", 0.5312, 0.2513, 0.1737], ["As", "1a", 0.7772, 0, 0.4399], ["As", "1b", 0.2767, 0.5, 0.9102]], "relaxed_in": "r²SCAN+rVV10", "before_relaxation": {"source": "a calculated one from the Open Quantum Materials Database", "space_group": "Pm", "cell": {"a": 6.359, "b": 6.45, "c": 6.415, "beta": 106.17}, "sites": [["Rb", "1a", 0, 0, 0], ["K", "1a", 0.3483, 0, 0.6556], ["K", "1b", 0.0438, 0.5, 0.3514], ["K", "1b", 0.6956, 0.5, 0.6963], ["Au", "2c", 0.5249, 0.2513, 0.1764], ["As", "1a", 0.7717, 0, 0.4353], ["As", "1b", 0.2695, 0.5, 0.9209]]}}, "values": {"formation_energy_eV_per_atom": -0.594, "energy_above_hull_meV_per_atom": 4, "cohesive_energy_eV_per_atom": 2.76, "band_gap_eV": 1.21, "gap_is_direct": true, "least_direct_gap_eV": 1.21, "density_g_per_cm3": 5.26, "volume_Å3_per_atom": 29.47, "magnetic_order": "none", "formation_energy_with_spin_orbit_eV_per_atom": -0.59, "band_gap_with_spin_orbit_eV": 1.11, "least_direct_gap_with_spin_orbit_eV": 1.11, "dimensions_of_bonding": 3, "is_polar": true, "nearest_neighbours_Å": {"Au–As": 2.5, "K–As": 3.33, "Rb–K": 3.42}, "neighbours": {"Rb": "7 K at 3.42 to 4.19 Å, 4 As (1 at 3.43, 1 at 3.46 and 2 at 3.66 Å) and 4 Au (2 at 3.54 and 2 at 3.71 Å)", "K1": "4 As (1 at 3.33, 1 at 3.44 and 2 at 3.56 Å), 3 Rb (1 at 3.42, 1 at 4.05 and 1 at 4.19 Å), 4 Au (2 at 3.52 and 2 at 3.91 Å) and 4 K (2 at 3.80 and 2 at 3.87 Å)", "K2": "4 As (1 at 3.40, 1 at 3.49 and 2 at 3.68 Å), 1 K at 3.43 Å, 4 Au (2 at 3.50 and 2 at 3.74 Å) and 2 Rb at 3.76 Å", "K3": "4 As (1 at 3.35, 1 at 3.43 and 2 at 3.55 Å), 3 K (1 at 3.43 and 2 at 3.80 Å), 4 Au (2 at 3.50 and 2 at 3.88 Å) and 2 Rb at 3.87 Å", "Au": "2 As at 2.50 Å (179° apart), 2 Au at 3.08 and 3.12 Å, 3 K (2 at 3.50 and 1 at 3.52 Å) and 2 Rb at 3.54 and 3.71 Å", "As1 and As2": "2 Au at 2.50 Å (76 to 77° apart), 6 K at 3.33 to 3.68 Å and 2 Rb at 3.43 to 3.66 Å"}, "lowest_mixture_of_other_formulas": [{"formula": "K2AuAs", "space_group": "Cmcm", "share_of_atoms": 0.75, "formation_energy_eV_per_atom": -0.603, "structure_is_by_analogy": true}, {"formula": "Rb2AuAs", "space_group": "Cmcm", "share_of_atoms": 0.25, "formation_energy_eV_per_atom": -0.584, "structure_is_by_analogy": true}], "energy_above_that_mixture_meV_per_atom": 4}, "notes_on_the_results": {"notes": ["The relaxed crystal is itself among the listed phases, one from OQMD.", "No moments survive from a start with parallel spins.", "The band gap is direct, at Γ."], "on_the_method": {"known_error": "On compounds with a large volume per atom in our tests, it missed measured formation enthalpies by 0.06 eV per atom and volumes by 1.7% on average. Its competing phases and elements may have used any of our builds. Put on one zero, their energies agreed within 0.13 meV per atom in nine of ten, but about one magnetic run in fifty ended in another state."}}, "run_times": {"relaxation_and_ground_state": ["The learned potential PET-MAD, first guess at the structure, which DFT may not use (8 atoms): 14 s on 4 vCPUs (AMD EPYC).", "r²SCAN+rVV10 single point, 3 runs (8 atoms): from 10 s (24 k-points) to 46 s (150 k-points) on 4 vCPUs (Intel Xeon), summing to 79 s.", "r²SCAN+rVV10 relaxation (8 atoms, 36 k-points, 5 steps): 33 s on 4 vCPUs (Intel Xeon).", "r²SCAN+rVV10 single point with band energies (8 atoms, 36 k-points, bands at 111 k-points): 19 s on 16 vCPUs (Intel Xeon).", "r²SCAN+rVV10 single point with band energies (8 atoms, 36 k-points, bands at 10 k-points): 17 s on 4 vCPUs (Intel Xeon).", "r²SCAN+rVV10+SOC single point with band energies (8 atoms, 24 k-points, bands at 13 k-points): 9 s on 16 vCPUs (Intel Xeon).", "Together these used 17 vCPU-minutes."]}}